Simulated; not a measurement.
{"material": "amorphous Ta₆₄Hf₂₇Si₉ oxide", "family": "optical oxide films and glasses", "design": {"base": "Ta", "second": "Hf", "second_percent": 27, "third": "Si", "third_percent": 9, "fourth": null, "fourth_percent": 0}, "nominal_atomic_percent": {"Hf": 8.13, "O": 69.88, "Si": 2.71, "Ta": 19.28}, "method": "One cell of this glass, which learned potentials quenched from the melt and DFT then relaxed. One cell's values scatter about the glass's. Springs kept the hot anions from pairing. So fast a quench leaves more disorder than a real glass has, and the composition may really crystallise or unmix. VASP then calculated the cells in r²SCAN+rVV10 at one k-point, without spin. A cell counts as relaxed if no force is over 0.15 eV/Å. A learned potential proposes how the ions follow a strain or a field, and directions in which it slides are pinned. That can leave one cell's modulus a fifth too high. The moduli are Voigt's averages, an upper bound. Neighbours are counted within 1.32 times the cation's usual distance to its three nearest anions, and their means are over the cations. The mean bond length averages each kind of bond's median. The formation energy is from the elements' crystals and molecules, whose runs had their own cutoff and k-meshes, with no correction. The electrons' responses are plain r²SCAN's. The spectrum is of independent electrons on a finer mesh, with the empty bands raised by HSE06's shift. Tauc's line is fitted where α is 30,000 to 200,000 per cm, and no gap is given where it ends well below the cells' lowest transitions. The index is at 633 nm, from ε∞ in a finite field, with that spectrum's dispersion.", "check_against_measurements": {"summary": "Against measurements on dense films and bulk glasses of oxides and oxynitrides, this method's mean error, and its root-mean-square error in a change, were: density 1% low and 5% (45 cases); Young's modulus 18% low and 21% (29 cases); index 1% high and 3% (34 cases); dielectric constant κ 3% low and 37% (76 cases); Tauc gap 13% low and 23% (31 cases, and 1 with no value). Over amorphous materials of all sorts, they were 1% high and 2% for 50 bond lengths, and 1% high and 13% for 53 coordination numbers. No formation energy or thermal conductivity was compared.", "properties": {"density": {"bar": "met", "least_change_taken_as_resolved": "12%"}, "Young's modulus": {"bar": "missed, with an error in a change of 21% (23% among films), against a bar of 11% and 64% for predicting no change", "least_change_taken_as_resolved": "26%"}, "refractive index": {"bar": "missed, with an error in a change of 4.1% among films, against a bar of 3.5% and 19% for predicting no change", "least_change_taken_as_resolved": "7%"}, "dielectric constant κ": {"bar": "missed, with an error in a change of 37% (45% among films), against a bar of 15% and 90% for predicting no change", "least_change_taken_as_resolved": "57%"}, "Tauc gap": {"bar": "missed, with an error in a change of 23%, against a bar of 9% and 39% for predicting no change", "least_change_taken_as_resolved": "26%"}, "mean bond length": {"bar": "missed, with an error in a change of 2.7% among films, against a bar of 2% and 22% for predicting no change", "least_change_taken_as_resolved": "4%"}, "mean coordination number": {"bar": "missed, with an error in a change of 13% (15% among films), against a bar of 10% and 69% for predicting no change", "least_change_taken_as_resolved": "17%"}}}, "atoms_in_the_cell": {"Hf": 8, "O": 67, "Si": 3, "Ta": 18}, "density_g_per_cm3": 7.712, "youngs_modulus_gpa": 101.063, "mean_coordination": 5.655, "mean_bond_length_angstrom": 1.985, "formation_energy_ev_per_atom": -3.191, "static_dielectric_constant": 18.061, "refractive_index": 2.065, "tauc_gap_ev": 4.88, "bulk_modulus_gpa": 89.44, "shear_modulus_gpa": 38.524, "electronic_dielectric_constant": 4.11, "hse06_gap_between_levels_at_gamma_ev": 4.948, "failures": [], "structure_from_the_learned_potential": {"cubic_cell_side_angstrom": 10.871, "positions_angstrom": {"Hf": [[3.754, 10.258, 3.118], [7.907, 7.637, 6.233], [3.877, 2.335, 4.753], [6.263, 5.537, 10.243], [6.856, 5.274, 3.713], [5.308, 2.573, 1.634], [4.024, 2.734, 9.321], [1.78, 7.29, 2.461]], "O": [[0.849, 10.354, 0.392], [3.032, 5.8, 1.803], [5.232, 1.162, 3.319], [3.667, 3.364, 2.877], [3.166, 0.201, 1.384], [3.866, 9.523, 7.669], [10.385, 0.373, 8.021], [6.686, 3.901, 7.354], [10.341, 9.946, 5.433], [3.428, 7.141, 9.444], [0.166, 1.83, 10.335], [5.631, 1.722, 8.935], [7.283, 10.687, 9.463], [0.966, 7.986, 6.539], [5.013, 6.238, 3.561], [3.411, 2.629, 0.566], [8.786, 6.214, 7.431], [9.523, 3.329, 1.719], [8.954, 5.735, 2.779], [6.553, 8.38, 7.571], [10.231, 4.14, 8.897], [9.039, 8.869, 7.697], [6.607, 6.196, 5.683], [0.339, 5.136, 6.029], [2.667, 1.237, 9.557], [9.372, 2.682, 6.703], [5.604, 6.124, 8.419], [10.836, 0.237, 2.725], [5.743, 9.551, 2.888], [7.283, 9.42, 5.208], [7.808, 7.07, 9.831], [10.612, 7.964, 1.934], [9.366, 7.584, 4.778], [10.655, 6.634, 10.019], [1.719, 9.23, 3.507], [6.588, 1.557, 0.494], [7.192, 7.278, 2.981], [1.163, 2.47, 1.819], [0.049, 1.629, 4.77], [10.454, 3.744, 3.903], [8.395, 9.626, 2.895], [3.935, 1.159, 6.402], [6.376, 4.046, 2.27], [5.183, 3.904, 5.179], [4.06, 9.768, 5.083], [7.905, 3.883, 4.711], [9.153, 9.121, 10.499], [5.205, 3.905, 10.556], [2.144, 4.517, 10.51], [7.991, 4.647, 10.16], [2.243, 3.358, 5.265], [3.962, 3.966, 7.746], [3.581, 8.363, 2.239], [1.669, 7.635, 0.366], [0.689, 8.912, 8.968], [1.878, 6.522, 4.279], [1.764, 10.487, 6.341], [5.666, 6.734, 0.817], [0.879, 2.591, 7.534], [2.541, 0.845, 4.036], [3.748, 6.464, 6.533], [0.648, 5.215, 2.019], [8.362, 1.257, 3.339], [1.611, 5.819, 8.069], [8.324, 2.06, 9.22], [6.911, 1.183, 5.489], [5.698, 8.688, 9.849]], "Si": [[6.96, 1.371, 9.796], [10.095, 4.619, 2.549], [3.446, 10.48, 6.393]], "Ta": [[2.384, 4.059, 1.624], [7.605, 2.813, 6.143], [7.046, 10.707, 3.953], [0.886, 10.67, 4.38], [10.049, 1.943, 2.978], [9.216, 5.671, 9.146], [1.873, 1.143, 0.379], [1.795, 6.207, 9.821], [0.485, 3.271, 5.857], [4.753, 8.034, 8.431], [5.129, 5.045, 6.741], [1.77, 6.421, 6.149], [10.864, 9.628, 7.276], [5.309, 7.585, 2.392], [7.68, 8.902, 9.217], [9.032, 7.891, 3.02], [0.117, 8.764, 10.757], [10.201, 2.202, 8.765]]}}, "structure_relaxed_by_dft": {"cubic_cell_side_angstrom": 10.794, "positions_angstrom": {"Hf": [[3.73, 10.158, 3.066], [7.837, 7.561, 6.172], [3.894, 2.313, 4.667], [6.259, 5.487, 10.243], [6.633, 5.084, 3.87], [5.383, 2.557, 1.516], [3.813, 2.771, 9.263], [1.788, 7.229, 2.443]], "O": [[0.706, 10.265, 0.331], [2.981, 5.789, 1.451], [5.215, 1.153, 3.24], [3.729, 3.411, 2.795], [3.033, 0.037, 1.329], [3.768, 9.468, 7.652], [10.302, 0.391, 7.916], [6.557, 3.889, 7.382], [10.208, 9.926, 5.34], [3.508, 7.012, 9.551], [0.038, 1.794, 10.272], [5.459, 1.782, 8.858], [7.236, 10.68, 9.242], [0.963, 7.993, 6.398], [4.855, 6.089, 3.529], [3.422, 2.441, 0.586], [8.772, 6.135, 7.342], [9.476, 3.338, 1.653], [8.91, 5.755, 2.639], [6.444, 8.263, 7.511], [10.251, 4.133, 8.86], [8.914, 8.799, 7.616], [6.482, 6.131, 5.755], [0.416, 5.148, 6.044], [2.533, 1.21, 9.455], [9.469, 2.743, 6.59], [5.563, 6.041, 8.44], [10.759, 0.246, 2.654], [5.728, 9.471, 2.899], [7.255, 9.366, 5.236], [7.768, 6.973, 9.71], [10.546, 7.904, 1.961], [9.406, 7.505, 4.805], [10.579, 6.54, 10.088], [1.71, 9.143, 3.459], [6.724, 1.664, 0.341], [7.106, 7.162, 3.387], [1.165, 2.452, 1.784], [0.094, 1.649, 4.675], [10.34, 3.783, 3.875], [8.309, 9.517, 2.892], [3.912, 1.169, 6.331], [6.432, 3.988, 2.252], [5.129, 3.947, 5.118], [4.017, 9.682, 5.048], [7.796, 3.793, 4.877], [8.941, 9.029, 10.522], [5.089, 3.906, 10.547], [2.204, 4.276, 10.298], [7.934, 4.523, 10.025], [2.267, 3.354, 5.132], [3.786, 3.977, 7.655], [3.606, 8.231, 2.257], [1.666, 7.68, 0.377], [0.55, 8.803, 8.88], [2.023, 6.458, 4.272], [1.717, 10.449, 6.272], [5.926, 6.743, 0.939], [0.984, 2.583, 7.476], [2.551, 0.851, 3.954], [3.784, 6.621, 6.674], [0.71, 5.18, 1.995], [8.285, 1.262, 3.31], [1.602, 6.001, 8.133], [8.145, 2.118, 8.662], [6.895, 1.18, 5.515], [5.661, 8.628, 9.786]], "Si": [[6.891, 1.445, 9.534], [10.041, 4.625, 2.486], [3.395, 10.417, 6.351]], "Ta": [[2.432, 3.978, 1.534], [7.605, 2.707, 6.346], [7.018, 10.63, 3.947], [0.88, 10.601, 4.322], [9.974, 1.953, 2.921], [9.166, 5.633, 9.084], [1.778, 1.072, 0.369], [1.862, 6.133, 9.924], [0.524, 3.289, 5.78], [4.657, 7.943, 8.346], [5.089, 5.019, 6.781], [1.826, 6.438, 6.155], [10.717, 9.549, 7.189], [5.35, 7.502, 2.492], [7.538, 8.853, 9.166], [8.969, 7.769, 3.067], [0.001, 8.642, 10.688], [10.193, 2.224, 8.617]]}}, "run_times": ["melt and quench on the learned potential PET-MAD-S 1.6 (with VASP's single points, to correct its pressure), 6 runs (96 to 103 atoms): 7,279 to 9,492 s each on 4 vCPUs (AMD EPYC).", "r²SCAN+rVV10 relaxation in VASP, 6 runs (96 to 103 atoms): 554 to 2,420 s each on 16 vCPUs (AMD EPYC, Intel Xeon).", "r²SCAN response to a field in VASP, 4 runs (96 to 103 atoms): 826 to 3,635 s each on 16 vCPUs (AMD EPYC, Intel Xeon).", "r²SCAN+rVV10 force constants in VASP, 4 runs (96 to 103 atoms): 543 to 833 s each on 16 vCPUs (AMD EPYC, Intel Xeon).", "r²SCAN+rVV10 elastic constants in VASP, 6 runs (96 to 103 atoms): 923 to 1,409 s each on 16 vCPUs (AMD EPYC, Intel Xeon).", "HSE06 levels in VASP, 4 runs (96 to 103 atoms): 147 to 314 s each on 16 vCPUs (AMD EPYC, Intel Xeon).", "r²SCAN optical spectrum in VASP, 4 runs (96 to 103 atoms): 654 to 1,137 s each on 16 vCPUs (AMD EPYC, Intel Xeon)."]}